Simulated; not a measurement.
{"formula": "TaNbSi2As2", "space_group": "P4mm", "property": "surface energy and work function", "of": {"face": "(1 0 0)", "termination": "half a plane of TaSiAs, with NbSiAs at 1.75 Å beneath it as cut"}, "method": {"name": "r²SCAN on a slab", "program": "dft", "known_error": "In our r²SCAN tests, work functions were 0.2 eV too low on average and up to 0.7 (37 faces of 16 crystals), and five elements' mean surface energies within 21% of measurement; compounds' are untested."}, "notes": ["The surface stress is rough: in our test on one face of a metal, it went from 0.8 to 1.9 N/m with the mesh and the thickness.", "The cut leaves half of one plane on each side, and a face that ends in a whole plane can have very different values.", "The slab is bare and stoichiometric. A learned potential (PET-OMat) chose its cut and starting positions, from which r²SCAN relaxed it. A reconstruction may have been missed, and no other thickness was tried.", "The values leave out spin–orbit coupling."], "values": {"surface_energy_J_per_m2": 2.07, "work_function_eV": 4.69, "tensile_surface_stress_averaged_over_directions_N_per_m": 1.5, "outer_atoms_move_out_from_slab_middle_A": {"Ta": -0.27, "Si": -0.04, "As": -0.08}}, "structure": {"cell": {"a": 3.502, "c": 7.893}, "sites": [["Ta", "1a", 0, 0, 0], ["Nb", "1b", 0.5, 0.5, 0.4911], ["Si", "2c", 0.5, 0, 0.7462], ["As", "1a", 0, 0, 0.3582], ["As", "1b", 0.5, 0.5, 0.1322]], "relaxed_in": "r²SCAN", "starting_structure": "a calculated one from the Open Quantum Materials Database", "slab": {"atoms": 48, "thickness_A": 14.0, "surface_cell": {"a": 3.5, "b": 15.79, "gamma": 90.0}}}, "ground_state": {"method": "r²SCAN", "program": "dft", "energy_above_hull_meV_per_atom": 0, "magnetic_order": "none"}, "notes_on_the_results": {"notes": ["The cut breaks 7.2 Nb–As (2.69 Å), 7.2 Si–Si (2.48 Å), 7.2 Ta–As (2.69 Å), 3.6 Nb–Nb (3.50 Å), 3.6 Nb–Si (2.67 Å), 3.6 Ta–Si (2.66 Å) and 3.6 Ta–Ta (3.50 Å) bonds per nm², besides 7.2 As–As (3.05 Å) contacts, for the two new faces together.", "Another cut of this face gives 1.99 J/m², as the mean of its two sides."]}, "run_times": {"this_property": ["The learned potential PET-OMat, first guess at the structure, which DFT may not use (6 atoms): 9 s on 4 vCPUs (AMD EPYC).", "The learned potential PET-OMat, screening and relaxations of candidate slabs, 3 runs (at most 112 atoms): from 38 s (1 face) to 2.6 min (12 faces) on 16 vCPUs (AMD EPYC), summing to 4.0 min.", "r²SCAN relaxation in a fixed cell, 5 runs (cell with vacuum): from 18 s (12 atoms, 121 k-points, 5 steps) to 96 s (60 atoms, 30 k-points, 7 steps) on 16 vCPUs, summing to 5.4 min.", "r²SCAN single point, 4 runs: from 30 s (6 atoms, 2,304 k-points) to 89 s (6 atoms, 2,352 k-points) on 4 vCPUs (Intel Xeon), summing to 3.6 min.", "r²SCAN single point, 6 runs: from 26 s (12 atoms, 1,216 k-points) to 3.0 min (48 atoms, 64 k-points, cell with vacuum) on 16 vCPUs, summing to 8.2 min.", "Together these used 4.9 vCPU-hours.", "These runs were for 5 cuts of its faces together."]}}